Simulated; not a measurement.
{"conductor": "Ir (fcc)", "boundary": "Σ55 (756)[11-2] symmetric tilt boundary", "disorientation_deg": 57.6, "series": ["The resistance of grain boundaries in Ir (fcc): symmetric tilt about [11-2]", "The resistance of the Σ55 (756)[11-2] symmetric tilt boundary in cubic conductors"], "method": "Landauer transmission at zero bias between two semi-infinite perfect crystals, from plane-wave PAW DFT in our DFT code, in r²SCAN, PBEsol, LAK (the meta-GGA of Lebeda, Aschebrock and Kümmel) and PBEsol+SOC (with spin–orbit coupling), all on one structure. The junction's potential comes from a slab of 270 atoms, with about 15 Å or more of each crystal, k-points that span 38 Å or more, a Gaussian smearing of 0.1 eV and no search for lower electronic states. Each crystal's potential comes from a bulk run of its own. The plane waves fade out smoothly around 570 eV in r²SCAN, 330 eV in PBEsol, 570 eV in LAK and 330 eV in PBEsol+SOC. The conductance per area, G, is averaged over the electrons' energies at 300 K, with the atoms at rest, and is summed over 201 inequivalent k-points in r²SCAN, which the program refined. With G₁ and G₂ the perfect crystals' ballistic conductances, the specific resistance is 1/G − (1/G₁ + 1/G₂)/2, a formula that takes the arriving electrons' directions to be randomised. 1 fΩ m² is 10⁻¹⁵ Ω m². In r²SCAN, PBEsol, LAK and PBEsol+SOC we left out the program's second self-consistent run, at 300 K and on refined k-points.", "structure_found_by": "The clean boundary is flat, ordered and at 0 K. 1,100 trials on interatomic potentials, ranked by the learned potential PET-MAD, proposed its forms. r²SCAN relaxed the best in a periodic bicrystal, whose boundaries are about 14 Å apart, and this is the lowest that ended soundly, or the simplest that ties with it. It was then set between two perfect crystals at r²SCAN's lattice, which were held at the offset of that bicrystal's grains, and r²SCAN relaxed the 20 Å between them again, in a slab with about 7 Å or more of each.", "tests": "On 15 ordered grain boundaries in 11 conductors, 25 Å of each crystal in the slab changed the resistance by at most 0.5%. Relaxing a region about 10 Å thicker around each of those boundaries changed its resistance by at most 2%. As a second code, SIESTA with TBtrans repeated 200 of our smaller ordered boundaries in PBEsol, on the same structures and by the same formula. Of those, 95 had a guest, and 183 were drawn at random. It gave no result on 2 more. Our DFT code's whole resistance differed from SIESTA's by a median 1.3%, and by at most 20%.", "lab_check": "This method missed its lab check. As a share of what measured polycrystals show for each boundary crossed, which is itself uncertain by up to twofold, the median resistance of clean coincidence boundaries was about 90% in Al, 20% in Cu and 20% in Ni. Against less certain measurements it was about 50% in Au and 80% in Mo. Aluminium's coherent twin resisted 9 times as much as in its one measurement, in each of two programs. Earlier studies by this method missed too, as real boundaries in bulk metals resisted more than the calculated ones.", "results": {"r²SCAN": {"specific_resistance_fOhm_m2": 0.464, "conductance_per_fOhm_m2": 1.014, "perfect_crystal's_ballistic_conductance_per_fOhm_m2": 1.92, "percent_of_channels_reflected": 47.1, "program's_estimate_of_the_k_sum's_error_in_the_conductance_percent": 0.8}, "PBEsol": {"specific_resistance_fOhm_m2": 0.454, "conductance_per_fOhm_m2": 1.03, "perfect_crystal's_ballistic_conductance_per_fOhm_m2": 1.93, "percent_of_channels_reflected": 46.7, "program's_estimate_of_the_k_sum's_error_in_the_conductance_percent": 0.8}, "LAK": {"specific_resistance_fOhm_m2": 0.486, "conductance_per_fOhm_m2": 0.9827, "perfect_crystal's_ballistic_conductance_per_fOhm_m2": 1.88, "percent_of_channels_reflected": 47.8, "program's_estimate_of_the_k_sum's_error_in_the_conductance_percent": 0.8}, "PBEsol+SOC": {"specific_resistance_fOhm_m2": 0.509, "conductance_per_fOhm_m2": 0.9484, "perfect_crystal's_ballistic_conductance_per_fOhm_m2": 1.83, "percent_of_channels_reflected": 48.3, "program's_estimate_of_the_k_sum's_error_in_the_conductance_percent": 0.9}}, "range_across_methods_as_percent_of_their_mean": 11.5, "resistivity_that_one_such_boundary_across_a_line_every_10_nm_would_add_uOhm_cm": {"r²SCAN": 4.64, "PBEsol": 4.54, "LAK": 4.86, "PBEsol+SOC": 5.09}, "copper_calculated_likewise": {"boundary": "Σ55 (756)[11-2] symmetric tilt boundary", "specific_resistance_fOhm_m2": {"r²SCAN": 0.173, "PBEsol": 0.172, "LAK": 0.177}, "this_boundary's_over_that": {"r²SCAN": 2.7, "PBEsol": 2.6, "LAK": 2.7}}, "the_boundary": {"about": "In r²SCAN, for the clean boundary in the periodic bicrystal. A bond joins atoms within 3.28 Å. An atom is disturbed if its neighbours lie, as a root mean square, over a tenth of the shortest bond from their places in either grain.", "lattice_constants_A": [3.845, 3.845, 3.845], "energy_J_m2": 1.562, "excess_volume_A3_per_A2": 0.27, "repeat's_area_A2": 77.5, "the_boundary's_plane_is": "a glide plane", "disturbed_atoms_per_nm2": 33.5, "net_bonds_missing_per_nm2": 12.9, "shortest_distances_A": {"bicrystal": {"Ir–Ir": 2.52}, "bulk": {"Ir–Ir": 2.72}}}, "its_electrons": {"method": "r²SCAN", "percent_reflected_at_0.15_eV_below_the_Fermi_level_at_it_and_0.15_eV_above": [47, 47, 46], "least_and_most_Bader_charge_e": {"between_the_crystals": {"Ir": [-0.04, 0.02]}, "in_the_lower_crystal": {"Ir": 0.0}}}, "structure": {"repeat_in_the_plane_A": [[4.7091, 0.0, 0.0], [1.5697, 16.4632, 0.0]], "lower_crystal": {"fills_the_heights_below_A": 3.982, "vectors_A": [[4.7091, 0.0, 0.0], [1.5697, 16.4632, 0.0], [-2.3546, -1.347, 0.1833]], "atoms_A": [["Ir", 2.747, 4.789, 6.823]]}, "atoms_between_A": [["Ir", 3.539, 8.532, 4.066], ["Ir", 1.183, 7.181, 4.257], ["Ir", 3.536, 5.835, 4.442], ["Ir", 1.18, 4.488, 4.628], ["Ir", 3.532, 3.142, 4.815], ["Ir", 1.18, 1.795, 4.996], ["Ir", 3.538, 0.45, 5.172], ["Ir", 2.751, 15.567, 5.358], ["Ir", 5.099, 14.219, 5.544], ["Ir", 2.739, 12.867, 5.731], ["Ir", 5.096, 11.524, 5.91], ["Ir", 2.745, 10.173, 6.08], ["Ir", 5.112, 8.828, 6.277], ["Ir", 2.757, 7.484, 6.435], ["Ir", 5.099, 6.128, 6.643], ["Ir", 2.735, 4.788, 6.838], ["Ir", 0.384, 3.431, 7.011], ["Ir", 2.754, 2.086, 7.211], ["Ir", 0.404, 0.743, 7.387], ["Ir", 4.33, 15.865, 7.551], ["Ir", 1.966, 14.532, 7.744], ["Ir", 4.311, 13.169, 7.924], ["Ir", 1.958, 11.815, 8.108], ["Ir", 4.312, 10.461, 8.287], ["Ir", 1.97, 9.117, 8.472], ["Ir", 4.322, 7.794, 8.654], ["Ir", 1.97, 6.464, 8.824], ["Ir", 4.315, 5.095, 9.01], ["Ir", 1.948, 3.728, 9.198], ["Ir", 4.318, 2.375, 9.419], ["Ir", 1.963, 1.034, 9.595], ["Ir", 5.892, 16.178, 9.796], ["Ir", 3.541, 14.831, 9.918], ["Ir", 5.88, 13.468, 10.077], ["Ir", 3.531, 12.097, 10.282], ["Ir", 1.177, 10.741, 10.469], ["Ir", 3.538, 9.42, 10.691], ["Ir", 1.172, 8.11, 10.908], ["Ir", 3.552, 6.768, 11.033], ["Ir", 1.2, 5.411, 11.141], ["Ir", 3.518, 4.028, 11.342], ["Ir", 1.199, 2.662, 11.646], ["Ir", 3.492, 1.376, 11.872], ["Ir", 1.155, 0.065, 12.095], ["Ir", 5.075, 15.152, 12.151], ["Ir", 2.709, 13.823, 12.196], ["Ir", 5.145, 12.341, 12.384], ["Ir", 2.682, 10.945, 12.662], ["Ir", 2.738, 8.398, 13.206], ["Ir", 5.09, 7.06, 13.263], ["Ir", 2.745, 5.653, 13.298], ["Ir", 5.089, 4.412, 13.341], ["Ir", 5.098, 9.844, 13.462], ["Ir", 1.958, 1.613, 14.196], ["Ir", 3.519, 12.643, 14.318], ["Ir", 5.884, 13.884, 14.36], ["Ir", 3.52, 15.292, 14.396], ["Ir", 4.307, 0.166, 14.453], ["Ir", 4.252, 2.714, 14.997], ["Ir", 2.006, 4.109, 15.275], ["Ir", 4.278, 5.591, 15.463], ["Ir", 1.935, 6.92, 15.507], ["Ir", 4.294, 8.297, 15.564], ["Ir", 1.922, 9.608, 15.787], ["Ir", 4.338, 10.894, 16.013], ["Ir", 1.948, 12.26, 16.317], ["Ir", 4.34, 13.643, 16.517], ["Ir", 1.983, 14.999, 16.626], ["Ir", 4.312, 16.341, 16.751], ["Ir", 0.398, 1.188, 16.968], ["Ir", 2.747, 2.51, 17.19], ["Ir", 0.391, 3.865, 17.376], ["Ir", 2.741, 5.236, 17.582], ["Ir", 5.11, 6.599, 17.74], ["Ir", 2.753, 7.946, 17.863], ["Ir", 5.103, 9.266, 18.064], ["Ir", 2.749, 10.607, 18.239], ["Ir", 5.087, 11.96, 18.461], ["Ir", 2.745, 13.326, 18.649], ["Ir", 5.11, 14.696, 18.835], ["Ir", 2.753, 16.026, 19.005], ["Ir", 3.54, 0.886, 19.187], ["Ir", 1.172, 2.23, 19.372], ["Ir", 3.528, 3.583, 19.551], ["Ir", 1.172, 4.938, 19.735], ["Ir", 3.536, 6.3, 19.915], ["Ir", 1.191, 7.633, 20.108], ["Ir", 3.543, 8.974, 20.272], ["Ir", 1.184, 10.318, 20.448], ["Ir", 3.523, 11.662, 20.648], ["Ir", 5.875, 13.019, 20.821], ["Ir", 3.529, 14.359, 21.016], ["Ir", 5.896, 15.716, 21.224], ["Ir", 1.973, 0.597, 21.382], ["Ir", 4.315, 1.941, 21.579], ["Ir", 1.957, 3.292, 21.749], ["Ir", 4.308, 4.635, 21.928], ["Ir", 1.959, 5.987, 22.115], ["Ir", 4.321, 7.336, 22.301], ["Ir", 1.968, 8.681, 22.487], ["Ir", 4.319, 10.027, 22.663], ["Ir", 1.962, 11.374, 22.843], ["Ir", 4.319, 12.719, 23.031], ["Ir", 1.967, 14.066, 23.217], ["Ir", 4.322, 15.412, 23.402], ["Ir", 0.4, 0.301, 23.593]], "upper_crystal": {"fills_the_heights_above_A": 23.677, "vectors_A": [[-4.7091, 0.0, 0.0], [-1.5697, -16.4632, 0.0], [2.3546, 1.347, 0.1833]], "atoms_A": [["Ir", 3.532, 11.674, 20.652]]}}, "run_times": ["r²SCAN relaxation between two leads, in our DFT code (182 atoms): 44 s on one H100.", "r²SCAN transmission in our DFT code (270 atoms): 415 s on one H100.", "PBEsol transmission in our DFT code (270 atoms): 311 s on one H100.", "LAK transmission in our DFT code (270 atoms): 460 s on one H100.", "PBEsol+SOC transmission in our DFT code (270 atoms): 2,559 s on one H100."]}